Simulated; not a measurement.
{"formula": "Li3BS3", "space_group": "Pnma", "property": "effective masses", "method": {"name": "r²SCAN without spin–orbit coupling or phonons, as the bare bands' conductivity masses, averaged over each edge's carriers at 300 K", "program": "Our DFT code and BoltzTraP2 26.3.1", "known_error": "In our tests against HSE06 with spin–orbit coupling, r²SCAN's mean masses were 8% off for the electrons of 12 semiconductors and 13% off for the holes of nine, which were mostly too light."}, "notes": ["A carrier's mass is the harmonic mean over directions.", "The distance to the next band is the least at one k-point, among the states within 0.1 eV of the edge.", "Coordinates of k are in the reciprocal axes of the conventional cell.", "The remaining notes are on the crystal's structure and ground state.", "The gap in r²SCAN is typically 20 to 30% too narrow, by our tests."], "caution": "The crystal's structure or ground state is in some doubt; see the notes after the results.", "structure": {"cell": {"a": 8.117, "b": 10.099, "c": 6.164}, "sites": [["Li", "4c", 0.0045, 0.25, 0.0479], ["Li", "8d", 0.17, 0.5095, 0.6039], ["B", "4c", 0.3809, 0.25, 0.8824], ["S", "4c", 0.2976, 0.25, 0.1584], ["S", "8d", 0.078, 0.5939, 0.2417]], "relaxed_in": "r²SCAN", "starting_structure": "a measured one from the Crystallography Open Database"}, "values": {"electron_mass_mₑ": 1.7, "electron_masses_by_direction_mₑ": {"along b": 1.1, "along c": 2.3, "along a": 2.8}, "electron_density_of_states_mass_mₑ": 2.8, "effective_density_of_conduction_states_at_300_K_per_cm3": 1.1e+20, "conduction_bottom_at": "zone-boundary point k = (0, 0, 0.5)", "distance_to_the_next_conduction_band_eV": 0.0, "hole_mass_mₑ": 1.8, "hole_masses_by_direction_mₑ": {"along b": 1.3, "along c": 1.3, "along a": 8.9}, "hole_density_of_states_mass_mₑ": 3.4, "effective_density_of_valence_states_at_300_K_per_cm3": 1.5e+20, "valence_top_at": "near k = (0, 0, 0.33)", "distance_to_the_next_valence_band_eV": 0.0}, "ground_state": {"method": "r²SCAN", "program": "our DFT code", "energy_above_hull_meV_per_atom": 0, "magnetic_order": "none"}, "notes_on_the_results": {"notes": ["Two bands meet at the conduction bottom.", "The remaining notes are on the crystal's structure and ground state.", "Only estimates put some other structures of this formula higher, so one may still be lower. They rest partly on a stored DFT result in ABINIT's r²SCAN, shifted by a fit to the scale of our DFT code's r²SCAN, and partly on a structure that a learned potential relaxed, and DFT didn't."]}, "run_times": {"this_property": ["Our DFT code, r²SCAN single point with band energies, 6 runs (28 atoms, 24 k-points): from 13 s (bands at 30 k-points) to 30 s (bands at 320 k-points) on 16 vCPUs (AMD EPYC), summing to 2.1 min.", "Our DFT code, r²SCAN single point with band energies (28 atoms, 24 k-points, bands at 1 k-point): 10 s on 4 vCPUs (AMD EPYC).", "BoltzTraP2, band interpolation and Boltzmann transport (28 atoms, 8 bands, 533 irreducible k-points): 15 s on 4 vCPUs (AMD EPYC).", "Together these used 36 vCPU-minutes."]}}